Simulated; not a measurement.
{"formula": "DyCo2Si2", "space_group": "I4/mmm", "property": "Bader charges", "method": {"name": "r²SCAN, with Bader's analysis of the density", "program": "our DFT code", "known_error": "In our tests on ten compounds of lanthanides with 4f in the core, our DFT code's charge on the lanthanide was 0.03 to 0.08 e higher than VASP's, and no other element's differed by more."}, "notes": ["A Bader charge is not an oxidation state: in a salt it's usually smaller, and in an alloy it also counts how the atoms share the space.", "Our own script averages the atoms' charges, and gives any maximum of the density on a bond between two like atoms of a non-metal or metalloid to those atoms.", "Electrons between the atoms, as in an electride, count as an atom's unless the density has a maximum there.", "The remaining notes are on the crystal's structure and ground state.", "Dy is calculated as trivalent, with its 4f electrons held in the core, so their moment and levels are left out. Its PAW file is pslibrary's, regenerated with an added f projector that was set by agreement with VASP."], "values": {"mean_charges_e": {"Dy": 1.61, "Co": -0.64, "Si": -0.17}, "mean_basin_volumes_Å3": {"Dy": 15.1, "Co": 13.6, "Si": 14.8}}, "structure": {"cell": {"a": 3.846, "c": 9.709}, "sites": [["Dy", "2a", 0, 0, 0], ["Co", "4d", 0, 0.5, 0.25], ["Si", "4e", 0, 0, 0.3707]], "relaxed_in": "r²SCAN", "starting_structure": "a measured one from the Crystallography Open Database"}, "ground_state": {"method": "r²SCAN", "program": "our DFT code", "energy_above_hull_meV_per_atom": 0, "magnetic_order_without_4f_moments": "none"}, "run_times": {"this_property": ["Our DFT code, r²SCAN single point with Bader charges (5 atoms, 1,200 k-points): 18 s on 4 vCPUs (AMD EPYC)."]}}